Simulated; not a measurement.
{"formula": "Ce2MgPd3Si4", "space_group": "P-4m2", "property": "magnetic ground state among collinear orders", "method": {"name": "r²SCAN", "program": "dft", "known_error": "On compounds of Ce, Yb and the actinides in our tests, it told rightly whether a magnet has a net moment or is an antiferromagnet in 29 of 41, and gave moments to 30 of 43 that have no magnetic order. Its competing phases and elements may have used any of our builds. Put on one zero, their energies agreed within 0.13 meV per atom in nine of ten, but about one magnetic run in fifty ended in another state."}, "notes": ["The moments are spins alone, and a site's is that within a sphere whose radius is about 0.4 of its atom's shortest bond.", "r²SCAN leaves the 4f electron of trivalent Ce at the Fermi level, which can make an insulator a metal. A partly filled 4f shell has several states in r²SCAN, and a calculation can end in one that is up to 0.1 eV per atom above the lowest.", "r²SCAN can give a metal moments that are too large, or that the real one lacks, and can choose the wrong order.", "The moment on Ce is the spin alone, without the orbital moment, which opposes the spin and is usually larger."], "caution": "Some of these results are doubtful; see the notes after them.", "structure": {"cell": {"a": 4.209, "c": 10.423}, "sites": [["Ce", "2g", 0, 0.5, 0.2602], ["Mg", "1a", 0, 0, 0], ["Pd", "1b", 0.5, 0.5, 0], ["Pd", "2g", 0, 0.5, 0.6161], ["Si", "1c", 0.5, 0.5, 0.5], ["Si", "1d", 0, 0, 0.5], ["Si", "2g", 0, 0.5, 0.8505]], "relaxed_in": "r²SCAN", "starting_structure": "a calculated one from the Alexandria database"}, "values": {"magnetic_order": "antiferromagnetic", "kind_of_order_is_decided_in_this_method": true, "net_moment_μB_per_formula_unit": 0.0, "site_moments_μB": {"Ce": [0.87, -0.87]}, "list_of_orders": [{"order": "the ground state's order (spins opposed in half of the Ce–Ce pairs at 4.21 Å, half at 5.82 Å and half at 6.19 Å)", "energy_meV_per_magnetic_atom": -56}, {"order": "spins opposed in all of the Ce–Ce pairs at 4.21 Å, half at 5.82 Å and half at 6.19 Å", "energy_meV_per_magnetic_atom": -12.9}, {"order": "spins opposed in none of the Ce–Ce pairs at 4.21 Å, none at 5.82 Å and all at 6.19 Å", "energy_meV_per_magnetic_atom": -5.9}, {"order": "spins opposed in none of the Ce–Ce pairs at 4.21 Å, all at 5.82 Å and all at 6.19 Å", "energy_meV_per_magnetic_atom": -4.0}, {"order": "parallel spins", "energy_meV_per_magnetic_atom": 0}]}, "ground_state": {"method": "r²SCAN", "program": "dft", "energy_above_hull_meV_per_atom": 43}, "notes_on_the_results": {"notes": ["By their coarse meshes of k-points, the list's energies can be several meV off.", "Spins are opposed in half of the Ce–Ce pairs at 4.21 Å and in half at 5.82 Å.", "This is the lowest state found from nine collinear starts. The list's distances and energies, per Ce, are from rougher runs with fewer k-points, on the structure relaxed from parallel spins. With the two compared states relaxed and with the full k-points, this state lies 11.3 meV per Ce below parallel spins. The list leaves out further states, from −48 up.", "The list's differences are far larger than the final runs', so its states probably have other fillings of the orbitals, and those differences aren't couplings of the spins."]}}